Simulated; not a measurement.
{"formula": "Ba7Ta3O15", "space_group": "P1", "property": "band gap and magnetic moments under pressure", "method": {"name": "r²SCAN, from cells of slightly less and more volume with the shape and atoms relaxed, at 0 K", "program": "dft", "known_error": "In our tests of r²SCAN on nine mostly stiff crystals without moments, the gap's dE/d ln V was on average 1.0 eV from the measured one and its dE/dP 7 meV per GPa, though a soft crystal's error per GPa can be many times that, and those tests say nothing of a magnet's slopes."}, "notes": ["The slopes leave out spin–orbit coupling, which can change them.", "The remaining notes are on the crystal's structure and ground state.", "Where the moments lie on non-metals, the gap in r²SCAN can be far narrower than a hybrid functional's.", "r²SCAN can choose the wrong magnetic order, or give one to a crystal that really has none."], "caution": "Some of these results are doubtful; see the notes after them.", "values": {"gap_slope_with_pressure_meV_per_GPa": null, "gap_slope_with_log_volume_eV": null, "least_direct_gap_slope_with_log_volume_eV": 0.2, "log_moment_slope_with_log_volume": null, "hydrostatic_bulk_modulus_GPa": 81.8}, "structure": {"cell": {"a": 9.007, "b": 10.622, "c": 10.641, "alpha": 79.57, "beta": 64.62, "gamma": 64.59}, "sites": [["Ba", "1a", 0, 0, 0], ["Ba", "1a", -0.0202, 0.9268, 0.6556], ["Ba", "1a", 0.0643, 0.1371, 0.2728], ["Ba", "1a", 0.1602, 0.332, 0.84], ["Ba", "1a", 0.1733, 0.4689, 0.1727], ["Ba", "1a", 0.2986, 0.5133, 0.4324], ["Ba", "1a", 0.3932, 0.7207, 0.0558], ["Ba", "1a", 0.4093, 0.9215, 0.6488], ["Ba", "1a", 0.5027, 0.1258, 0.2655], ["Ba", "1a", 0.6323, 0.1729, 0.5311], ["Ba", "1a", 0.6625, 0.3238, 0.856], ["Ba", "1a", 0.7265, 0.5164, 0.4435], ["Ba", "1a", 0.8129, 0.6518, 0.7078], ["Ba", "1a", 0.8212, 0.7292, 0.0651], ["Ta", "1a", 0.0886, 0.2238, 0.5696], ["Ta", "1a", 0.312, 0.6158, 0.7481], ["Ta", "1a", 0.4059, 0.8236, 0.3522], ["Ta", "1a", 0.4842, 0.0419, 0.958], ["Ta", "1a", 0.7188, 0.4259, 0.1355], ["Ta", "1a", 0.9345, 0.8238, 0.3555], ["O", "1a", 0.0444, 0.757, 0.1625], ["O", "1a", 0.0629, 0.0976, 0.7326], ["O", "1a", 0.1309, 0.5811, 0.708], ["O", "1a", 0.14, 0.826, 0.3619], ["O", "1a", 0.1539, 0.2983, 0.3801], ["O", "1a", 0.1444, 0.792, 0.8286], ["O", "1a", 0.2495, 0.0081, 0.4444], ["O", "1a", 0.3347, -0.025, 0.9274], ["O", "1a", 0.2962, 0.5026, 0.9052], ["O", "1a", 0.3294, 0.1886, 0.557], ["O", "1a", 0.3234, 0.1962, 0.0821], ["O", "1a", 0.3462, 0.7317, 0.5378], ["O", "1a", 0.4271, 0.9153, 0.166], ["O", "1a", 0.4283, 0.444, 0.6239], ["O", "1a", 0.4964, 0.4307, 0.1338], ["O", "1a", 0.5231, 0.1556, 0.8021], ["O", "1a", 0.5175, 0.6407, 0.2605], ["O", "1a", 0.5368, 0.6213, 0.7149], ["O", "1a", 0.6174, 0.8238, 0.3449], ["O", "1a", 0.7063, 0.8659, 0.8731], ["O", "1a", 0.6578, 0.3495, 0.3242], ["O", "1a", 0.6949, 0.0293, 0.9948], ["O", "1a", 0.7335, 0.5574, 0.9745], ["O", "1a", 0.7642, 0.8891, 0.547], ["O", "1a", 0.8335, 0.0135, 0.2883], ["O", "1a", 0.8809, 0.2655, 0.0267], ["O", "1a", 0.8954, 0.4684, 0.1641], ["O", "1a", 0.8858, 0.209, 0.5529], ["O", "1a", 0.9556, 0.3857, 0.6783], ["O", "1a", 0.9594, 0.6332, 0.4192]], "relaxed_in": "r²SCAN", "starting_structure": "a guess, made by putting other elements into another crystal's structure, and relaxing or resizing it with learned potentials"}, "ground_state": {"method": "r²SCAN", "program": "dft", "energy_above_hull_meV_per_atom": 21, "band_gap_eV": 0.87, "band_gap_with_spin_orbit_eV": 0.86, "magnetic_order": "ferromagnetic", "kind_of_order_is_decided_in_this_method": false}, "notes_on_the_results": {"notes": ["With 2% less and more volume (steps of 0.02 in ln V), and the shape and atoms relaxed, in the same magnetic order, the pressure changes by +1.74 and −1.53 GPa, which is a bulk modulus of 81.8 GPa. Each 1% of volume changes a by 0.31%, b by 0.34% and c by 0.32%, and the angles too.", "The r²SCAN gap changes by −15 meV when squeezed and by +5 meV when stretched. Those make no single slope, as the top of the valence bands moves to another k-point when squeezed. The squeezed side alone gives a dE/d ln V of 0.73 eV and the stretched side 0.25, and neither counts as a result.", "The least direct gap changes by −7 meV when squeezed and by +1 meV when stretched, so its dE/d ln V is 0.20 eV and its dE/dP is −2.5 meV per GPa. The two sides differ, so that slope is rough.", "The moments are too weak for a slope, at 0.048 μB per atom. From the squeezed cell to the stretched one, the integral of the spin density's size is 0.048, 0.048 and 0.048 μB per atom.", "A slope of under 1 eV in the volume is within the method's error, so even its sign is unsure.", "The remaining notes are on the crystal's structure and ground state.", "The crystal's relaxation moved far from the starting structure.", "The magnetic order is undecided, since the lowest states are too close to rank with confidence."]}, "run_times": {"this_property": ["r²SCAN relaxation in a fixed cell, 9 runs (50 atoms, 4×4×4 k-mesh, spin-polarised): from 7.3 min (6 steps) to 12 min (10 steps) on 16 vCPUs (AMD EPYC), summing to 84 min.", "r²SCAN single point with band energies, 3 runs (50 atoms, 4×4×4 k-mesh, bands at 65 k-points, spin-polarised): 3.3 to 3.8 min each on 16 vCPUs (AMD EPYC), summing to 11 min.", "Together these used 25 vCPU-hours."]}}